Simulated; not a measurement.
{"material": "amorphous Si₆₆Al₁₇B₁₇ oxynitride with 54% N", "nominal_atomic_percent": {"Al": 6.96, "B": 6.96, "N": 31.88, "O": 27.15, "Si": 27.04}, "how_its_cells_were_made": "The learned potential PET-MAD-S 1.6 cooled 6 melts of about 100 atoms (starting temperature 3700 to 4300 K) at 100 to 120 K/ps, with its pressure corrected to DFT's, to 45% of their starting temperature, and then to 300 K in a few ps. VASP, in r²SCAN+rVV10 without spin, then relaxed each glass's atoms and volume at 0 K. Springs kept the hot anions from pairing. So fast a quench leaves more disorder than a real glass has, and the composition may really crystallise or unmix.", "cell": "Number 4 of 6. One cell's values scatter about the glass's.", "atoms_in_the_cell": {"Al": 7, "B": 7, "N": 32, "O": 27, "Si": 27}, "structure": {"method": "A learned potential's quench, last relaxed in r²SCAN+rVV10 by our DFT code.", "cubic_cell_side_angstrom": 10.431, "positions_angstrom": {"Al": [[6.94, 7.4, 0.56], [1.44, 7.53, 10.35], [1.45, 0.78, 4.1], [2.83, 2.19, 1.3], [5.81, 8.85, 8.36], [0.75, 6.34, 7.68], [4.99, 2.9, 7.37]], "B": [[1.3, 7.54, 4.88], [9.82, 1.07, 9.57], [4.16, 6.7, 1.2], [8.79, 5.77, 2.98], [4.37, 4.68, 5.31], [3.09, 6.76, 3.41], [6.45, 0.73, 6.39]], "N": [[8.81, 2.8, 3.68], [0.73, 7.4, 6.13], [1.65, 1.01, 2.24], [5.05, 4.54, 6.56], [2.78, 2.83, 7.93], [2.3, 1.56, 5.58], [5.17, 1.45, 6.22], [7.84, 1.07, 5.93], [2.14, 7.56, 8.46], [8.5, 1.0, 8.96], [3.51, 9.46, 6.36], [6.85, 7.8, 3.65], [1.83, 6.47, 4.08], [4.03, 7.68, 4.04], [0.54, 3.99, 5.44], [2.36, 3.7, 0.36], [0.38, 2.03, 9.06], [6.49, 2.85, 8.44], [9.48, 7.04, 7.92], [4.1, 9.38, 9.06], [7.9, 8.72, 1.41], [3.7, 0.04, 4.1], [5.04, 7.16, 8.01], [7.53, 2.41, 0.98], [10.11, 3.69, 0.86], [6.15, 0.15, 2.58], [4.51, 1.9, 1.96], [3.0, 4.21, 5.23], [0.91, 4.78, 8.72], [6.65, 10.09, 7.35], [8.75, 5.61, 4.44], [6.43, 6.78, 5.8]], "O": [[8.74, 8.26, 5.46], [1.84, 9.31, 0.3], [1.66, 8.86, 4.41], [7.12, 5.45, 8.01], [1.44, 4.18, 2.83], [3.98, 9.68, 1.47], [3.39, 6.22, 2.21], [9.49, 6.83, 2.5], [10.33, 0.86, 4.8], [1.81, 10.42, 8.11], [8.79, 3.82, 9.0], [10.0, 7.95, 10.35], [1.11, 6.12, 0.87], [8.15, 4.87, 2.2], [7.26, 8.22, 9.31], [8.38, 3.77, 6.4], [3.41, 7.13, 0.1], [8.42, 10.28, 3.54], [2.88, 1.12, 10.14], [5.98, 0.92, 10.3], [10.11, 0.37, 0.26], [8.14, 6.26, 10.42], [3.62, 5.2, 8.87], [9.62, 9.7, 7.34], [0.15, 9.1, 2.15], [5.48, 6.78, 1.16], [4.91, 5.37, 4.21]], "Si": [[7.68, 3.94, 7.86], [1.14, 4.56, 1.26], [2.01, 3.11, 6.13], [3.39, 9.96, 0.01], [8.69, 7.3, 9.33], [4.48, 0.32, 2.64], [9.44, 8.12, 1.52], [7.19, 1.86, 9.67], [7.29, 9.34, 2.86], [2.45, 4.15, 9.15], [8.28, 0.22, 7.41], [10.27, 3.64, 9.53], [3.68, 6.81, 8.9], [1.94, 1.48, 8.73], [5.52, 6.93, 4.35], [8.68, 3.35, 1.91], [0.81, 10.32, 1.32], [1.64, 4.79, 4.33], [9.76, 8.2, 6.7], [5.85, 5.94, 7.13], [3.77, 0.71, 5.72], [8.79, 1.15, 4.46], [9.19, 4.0, 5.0], [7.85, 7.05, 4.91], [2.84, 9.15, 7.89], [3.27, 8.97, 4.75], [6.13, 1.47, 1.44]]}}, "density": {"method": "The volume that VASP's r²SCAN+rVV10 gave after the learned potential's quench.", "known_error": "It was 4% from the measured density (root mean square) in 45 oxide glasses and dense films.", "g_per_cm3": 2.78}, "thermal_conductivity": {"method": "Calculated by the harmonic theory of Allen and Feldman, in r²SCAN+rVV10 without spin, by our plane-wave PAW DFT code. That relaxed the cell's atoms again at its volume, to 0.003 eV/Å, and found its force constants by perturbation theory, at 500 eV and Γ. They were interpolated to 4×4×4 wavevectors, with the long-ranged forces of the Born charges. A mode's diffusivity sums its couplings to the others by the heat flux, and we gave that sum's delta function a Gaussian's standard deviation of 1.8 meV, which is four spacings of the lower half of the modes. The modes have Bose–Einstein statistics, and the structure is frozen at every temperature. Anharmonicity, the long free paths of sound waves, any electrons' heat and a film's interfaces are left out.", "known_error": "It usually reads low, and it failed its check on films. For about 55 bulk oxide glasses at room temperature, it gave a median 0.8 of the measured value, and 0.65 to 1.1 for eight in ten. About a quarter of those were measured as diffusivities, which we multiplied by our own heat capacities. For 19 oxide and nitride films the median was 0.8 too, but that range was 0.5 to 1.6, and it predicted the changes between one laboratory's films no better than assuming none. In–Zn and In–Ga–Zn oxides read 0.45 to 0.75, and no oxide of Hf or Zr could be checked. Other temperatures are nearly unchecked, and the cold values can be much lower still, as Si₃N₄'s was at 100 K.", "cautions": ["Some of these results are doubtful; see the notes after them."], "at_300_k_w_per_m_k": 1.24, "along_x_y_and_z_at_300_k_w_per_m_k": [1.31, 1.15, 1.26], "by_temperature_w_per_m_k": {"100 K": 0.483, "150 K": 0.757, "200 K": 0.965, "250 K": 1.12, "300 K": 1.24, "400 K": 1.4, "500 K": 1.49, "600 K": 1.55}, "notes_on_the_results": {"cautions": ["In this cell, halving or doubling the Gaussian changes the value at 100 K by 11%."]}}, "dielectric_response": {"method": "Perturbation theory in r²SCAN+rVV10 by our DFT code, on a shifted 2×2×2 mesh, with the ions' part from the harmonic modes at Γ. One soft mode can dominate that part in a cell.", "known_error": "These weren't themselves checked against measurements. In 356 oxide cells both constants were a median 2% above those of a method in VASP, whose static constant erred by about 25% against measured oxides. That one was 1.6 to 1.8 times too high for five of nine films with much La or Zr, and only 0.4 to 0.6 of the four highest measured constants, those of Nb₂O₅, SrTa₂O₆, LaLuO₃ and a bismuth borate.", "electronic_dielectric_constant": 3.31, "static_dielectric_constant": 7.0, "mean_born_charges_e": {"Al": 2.83, "B": 2.2, "N": -2.24, "O": -1.89, "Si": 3.23}}, "run_times": ["r²SCAN+rVV10 relaxation, perturbation theory with a field and Allen–Feldman sums in our DFT code (100 atoms): 357 s on 16 vCPUs (AMD EPYC)."]}